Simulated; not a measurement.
{"formula": "K2SnCl4·H2O", "space_group": "Pnma", "property": "relaxed structure and formation energy", "method": {"name": "r²SCAN", "program": "dft", "known_error": "On oxides and halides in our tests, it missed measured formation enthalpies by 0.07 eV per atom and volumes by 1% on average. Its competing phases and elements may have used one too. Put on one zero, their energies agreed within 0.13 meV per atom in nine of ten, but about one magnetic run in fifty ended in another state."}, "notes": ["A learned potential took the relaxation's first steps, and DFT finished it. No distortion of lower symmetry was looked for, except any that an order of spins or orbitals brings, so the crystal may be unstable against one.", "The values with spin–orbit coupling rest on a further run, with no atom moved. All the others leave it out.", "The hull is built from a list of measured and predicted phases of these elements, in the same method. Most of those were relaxed by a learned potential and then loosely by DFT, which in a few left the potential's cell as it was.", "The formation energy leaves out zero-point energy, which matters with so much hydrogen.", "A label such as H1 counts that element's sites, in the structure's order.", "Our list of phases has no other structure of this formula, so none was compared.", "The gap in r²SCAN is typically 20 to 30% too narrow, by our tests."], "values": {"formation_energy_eV_per_atom": -1.574, "energy_above_hull_meV_per_atom": 0, "cohesive_energy_eV_per_atom": 3.34, "band_gap_eV": 4.15, "gap_is_direct": false, "least_direct_gap_eV": 4.19, "density_g_per_cm3": 2.6, "volume_Å3_per_atom": 22.78, "magnetic_order": "none", "formation_energy_with_spin_orbit_eV_per_atom": -1.571, "band_gap_with_spin_orbit_eV": 4.09, "least_direct_gap_with_spin_orbit_eV": 4.12, "dimensions_of_bonding": 3, "is_polar": false, "nearest_neighbours_Å": {"O–H": 0.97, "H–Cl": 2.33, "Sn–Cl": 2.58, "K–O": 2.8}, "neighbours": {"K": "1 O at 2.80 Å and 6 Cl at 3.17 to 3.28 Å [1 more Cl at 3.95 Å]", "Sn": "4 Cl (2 at 2.58, 1 at 2.61 and 1 at 3.17 Å) [SnCl₃ trigonal pyramid; 2 more Cl at 3.34 Å]", "O": "2 H at 0.97 Å (105° apart) and 2 K at 2.80 Å (K–O–K 98°)", "H1": "1 O at 0.97 Å, facing 2 Cl at 2.64 Å (O–H···Cl 137°)", "H2": "1 O at 0.97 Å, facing 1 Cl at 2.33 Å (O–H···Cl 171°)", "Cl1": "1 H at 2.33 Å (bonded to another atom), 4 K (2 at 3.17 and 2 at 3.23 Å) and 1 Sn at 3.17 Å", "Cl2": "1 Sn at 2.61 Å and 4 K (2 at 3.24 and 2 at 3.28 Å)", "Cl3": "1 Sn at 2.58 Å and 2 K at 3.21 and 3.24 Å"}, "lowest_mixture_of_other_formulas": [{"formula": "SnCl2·2H2O", "space_group": "P2_1/c", "share_of_atoms": 0.45, "formation_energy_eV_per_atom": -1.096, "structure_is_from": "the Materials Project"}, {"formula": "KCl", "space_group": "Fm-3m", "share_of_atoms": 0.3, "formation_energy_eV_per_atom": -2.238, "structure_is_from": "the Materials Project"}, {"formula": "KSnCl3", "space_group": "P2_1/c", "share_of_atoms": 0.25, "formation_energy_eV_per_atom": -1.611, "structure_is_by_analogy": true}], "energy_above_that_mixture_meV_per_atom": -6}, "measured": ["Measured at 100 K: a = 11.923 Å, b = 9.077 Å and c = 8.174 Å (Ye and Reuter, Acta Crystallographica E, 2013; COD 2237424). The relaxed volume is 3.0% larger. In the measured cell, the relaxed fractional coordinates put every atom within 0.11 Å of its measured place.", "Measured: volume 22.12 Å³/atom (100 K, diffraction)."], "structure": {"cell": {"a": 11.996, "b": 9.142, "c": 8.309}, "sites": [["K", "8d", 0.1856, 0.0189, 0.1411], ["Sn", "4c", 0.012, 0.25, 0.4923], ["O", "4c", 0.0434, 0.25, 0.0568], ["H", "4c", 0.0482, 0.25, 0.9405], ["H", "4c", 0.4639, 0.25, 0.4201], ["Cl", "4c", 0.27, 0.25, 0.4088], ["Cl", "4c", 0.3068, 0.25, 0.9024], ["Cl", "8d", 0.0564, 0.0544, 0.7062]], "relaxed_in": "r²SCAN", "before_relaxation": {"source": "a measured one from the Crystallography Open Database", "space_group": "Pnma", "cell": {"a": 11.923, "b": 9.077, "c": 8.174}, "sites": [["K", "8d", 0.1842, 0.0175, 0.13], ["Sn", "4c", 0.01, 0.25, 0.4903], ["O", "4c", 0.0393, 0.25, 0.0545], ["H", "4c", 0.0446, 0.25, 0.9373], ["H", "4c", 0.4603, 0.25, 0.4228], ["Cl", "4c", 0.265, 0.25, 0.3988], ["Cl", "4c", 0.3067, 0.25, 0.8935], ["Cl", "8d", 0.0574, 0.0531, 0.7062]]}}, "notes_on_the_results": {"notes": ["The formation energy is relative to bcc K, grey Sn, O₂ molecules, H₂ molecules and Cl₂ molecules.", "The relaxed crystal is itself among the listed phases, one from the Materials Project, and the Materials Project or the COD lists a sample in its space group.", "No moments survive from a start with parallel spins.", "The band gap is indirect, from a point near k = (0.06, 0.39, 0.04) to a point near k = (0, 0, 0.25). The least direct gap lies at Γ. Here k is in the reciprocal axes of the conventional cell."]}, "run_times": {"relaxation_and_ground_state": ["The learned potential PET-MAD, first guess at the structure, which DFT may not use (40 atoms): 15 s on 4 vCPUs (AMD EPYC).", "r²SCAN single point, 2 runs (40 atoms): 19 s (18 k-points, spin-polarised) and 20 s (54 k-points) on 16 vCPUs (AMD EPYC).", "r²SCAN single point (40 atoms, 8 k-points): 20 s on 4 vCPUs (AMD EPYC).", "r²SCAN relaxation (40 atoms, 18 k-points, 7 steps): 25 s on 16 vCPUs (AMD EPYC).", "r²SCAN single point with band energies, 2 runs (40 atoms, 18 k-points): 23 s (bands at 18 k-points) and 36 s (bands at 49 k-points) on 16 vCPUs (AMD EPYC).", "r²SCAN+SOC single point with band energies (40 atoms, 8 k-points, bands at 15 k-points): 46 s on 16 vCPUs (AMD EPYC).", "Together these used 47 vCPU-minutes."]}}